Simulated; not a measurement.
{"molecule": "Cu(dmap)", "what": "The cross section and rate for the ionisation of (1-dimethylamino-2-propoxo)copper by electrons, with its polarisability, in the gas", "formula": "C5H12CuNO", "ligands": {"dmap": "1-dimethylamino-2-propoxo"}, "about": "Each species is calculated as one molecule in vacuum, in its lowest form found. Molecules are chosen to fill series, and some have never been made.", "series": ["The ions of CuX, in the gas"], "method": {"structure": "The lowest form found of the neutral, a singlet, from starts that the learned potential OrbMol-v2 proposed. It was relaxed in ωB97X-D3(BJ), in PySCF.", "cross_section": "The binary-encounter-Bethe (BEB) model of Kim and Rudd (Phys. Rev. A 50, 3954), a formula with no fitted constant, on the binding and kinetic energies of Hartree–Fock orbitals from PySCF 2.15.1. Those are in def2-TZVP. The level with the largest share (91%) of the orbital that ωB97X-D3(BJ)'s ion lacks is moved to ωB97M-V's vertical ionisation energy, as is any that lies above that, and the others keep Hartree–Fock's energies, which are often too deep. The rates depend strongly on those levels, so they're rougher than the peak. It's the total over all the ions that a collision gives, but leaves out excitation followed by autoionisation. Orbitals of like energies are listed together. Atoms beyond Ne have that basis uncontracted, and SBKJC core potentials, after Huo and Kim (Chem. Phys. Lett. 319, 576). Ionisation from those cores is left out.", "on_G₀W₀'s_levels": "The same sum, on ωB97X-D3(BJ)'s orbitals in that basis, with their binding energies from PySCF's G₀W₀ (density-fitted, by analytic continuation), and with no level moved. Each estimates a band of the photoelectron spectrum, without spin–orbit coupling, though beyond about 20 eV a real band often breaks up into satellites. Levels that DFT puts deeper than 40 eV only keep DFT's energies, and are marked so. A level's make-up is Löwdin's, in the free atoms' orbitals.", "dipole_and_polarisability": "ωB97M-V without its VV10 term, in PySCF, with all electrons in x2c-TZVPPall and diffuse functions. The polarisability is the electronic part alone, from the dipole in small static fields."}, "checks_against_measurements": ["On 1 measured peak cross section of a transition metal's compound, BEB on Hartree–Fock's levels is off by 0.30 Å² (2.0%), but that is too few to judge. BEB on G₀W₀'s levels is off by 9.7%.", "The rates, and the cross sections away from the peak, aren't checked.", "On 23 measured first photoelectron bands of transition metals' compounds (mostly closed shells), G₀W₀ is off by a mean of 0.25 eV (2.6%) and at most 0.7 eV, which passes the limit of 5% that was set beforehand. Their deeper levels aren't checked.", "On 16 measured polarisabilities (of hydrides, halides, three metallocenes and OsO4), ωB97M-V is off by a mean of 0.31 Å³ (3.6%), which passes the limit of 6% that was set beforehand, as do its trends. It had no case like this one, so this counts as unchecked."], "doubts": ["Some of these results are doubtful; see the notes after them."], "vertical_ionisation_energy_eV": {"ωB97M-V": 7.3, "PBE0-D3(BJ)": 7.04, "r²SCAN-D4": 6.87, "B2GP-PLYP-D3(BJ)": 7.98}, "Hartree–Fock_orbitals_[binding_eV,kinetic_eV,electrons]": [[9.0, 92.8, 2, "moved to the ionisation energy"], [9.1, 78.5, 2], [10.6, 88.0, 2], [11.7, 180.5, 2], [12.3, 155.9, 2], [12.5, 192.2, 2], [12.6, 237.0, 2], [12.8, 140.9, 2], [13.2, 107.4, 2], [13.3, 121.8, 2], [13.7, 90.7, 2], [13.9, 50.7, 2], [14.6, 33.4, 2], [15.1, 40.3, 4], [15.5, 32.5, 2], [16.2, 36.4, 2], [17.2, 36.0, 2], [17.9, 31.0, 2], [18.4, 29.2, 2], [20.3, 38.3, 2], [22.7, 39.3, 2], [25.2, 37.2, 2], [26.5, 36.8, 2], [27.1, 41.7, 2], [33.2, 64.4, 2], [34.2, 47.8, 2], [91.0, 137.1, 6], [139.7, 72.0, 2], [305.9, 436.0, 10], [424.3, 601.9, 2], [556.0, 794.5, 2]], "BEB_cross_section_Å²": {"8 eV": 0.0847, "10 eV": 0.415, "12 eV": 0.917, "15 eV": 2.13, "20 eV": 5.49, "30 eV": 11.2, "50 eV": 16.8, "70 eV": 18.7, "100 eV": 19.1, "200 eV": 16.5, "500 eV": 10.5, "1000 eV": 6.61}, "its_peak": {"eV": 92, "Å²": 19.1}, "BEB_rate_coefficient_for_Maxwellian_electrons_m³_per_s": {"kT = 2 eV": {"value": 5.7e-16, "with_the_methods'_highest_and_lowest_ionisation_energies": [4.4e-16, 6.8e-16]}, "kT = 3 eV": {"value": 3.6e-15, "with_the_methods'_highest_and_lowest_ionisation_energies": [3.2e-15, 4e-15]}, "kT = 5 eV": {"value": 2.2e-14, "with_the_methods'_highest_and_lowest_ionisation_energies": [2e-14, 2.3e-14]}, "kT = 10 eV": {"value": 1.1e-13, "with_the_methods'_highest_and_lowest_ionisation_energies": [1.1e-13, 1.2e-13]}}, "on_G₀W₀'s_levels": {"G₀W₀_levels_[binding_eV,kinetic_eV,electrons,make-up]": [[7.3, 151.6, 2, "41% Cu 3d, 39% O 2p"], [7.7, 104.2, 2, "65% O 2p"], [8.7, 196.5, 2, "70% Cu 3d"], [8.9, 225.4, 2, "82% Cu 3d"], [9.2, 254.6, 2, "99% Cu 3d"], [9.6, 185.6, 4, "67% Cu 3d"], [11.0, 95.6, 2, "36% N 2p, 28% Cu 3d"], [12.0, 42.8, 2, "43% C 2p, 31% H 1s"], [12.3, 47.9, 4, "47% C 2p, 22% O 2p"], [13.1, 32.4, 2, "56% C 2p, 34% H 1s"], [14.0, 33.6, 4, "55% C 2p, 32% H 1s"], [14.2, 34.3, 2, "57% C 2p, 25% H 1s"], [14.6, 30.0, 2, "60% C 2p, 33% H 1s"], [15.1, 34.1, 2, "52% C 2p, 25% H 1s"], [16.1, 36.3, 2, "46% C 2p, 22% N 2p"], [16.7, 31.5, 2, "52% C 2p, 21% H 1s"], [16.9, 28.2, 2, "50% C 2p, 22% N 2p"], [18.3, 38.7, 2, "35% C 2p, 25% H 1s"], [20.4, 40.1, 2, "32% H 1s, 27% C 2s"], [22.4, 38.4, 2, "45% C 2s, 27% H 1s"], [23.6, 37.9, 2, "47% C 2s, 30% H 1s"], [23.7, 43.5, 2, "44% C 2s"], [28.1, 65.0, 2, "53% O 2s"], [29.3, 47.4, 2, "40% N 2s, 27% C 2s"], [77.7, 136.9, 6, "100% Cu 3p", "DFT's"], [121.5, 71.8, 2, "100% Cu 3s", "DFT's"], [280.0, 435.5, 10, "99% C 1s", "DFT's"], [393.5, 601.5, 2, "100% N 1s", "DFT's"], [520.2, 793.9, 2, "100% O 1s", "DFT's"]], "BEB_cross_section_Å²": {"8 eV": 0.081, "10 eV": 0.611, "12 eV": 1.4, "15 eV": 3.41, "20 eV": 7.88, "30 eV": 14.7, "50 eV": 20.9, "70 eV": 22.7, "100 eV": 22.8, "200 eV": 19.3, "500 eV": 12.2, "1000 eV": 7.68}, "its_peak": {"eV": 86, "Å²": 23.0}, "BEB_rate_coefficient_for_Maxwellian_electrons_m³_per_s": {"kT = 2 eV": 8.4e-16, "kT = 3 eV": 5.4e-15, "kT = 5 eV": 3.1e-14, "kT = 10 eV": 1.5e-13}, "agreement": "Its first level, at 7.32 eV, is within 1% of ωB97M-V's vertical ionisation energy. Its peak is 20% above that on Hartree–Fock's levels, and its rate at kT = 3 eV is 48% above theirs."}, "in_ωB97M-V": {"dipole_moment_D": 5.36, "mean_polarisability_Å³": 14.6}, "atoms_in_ωB97X-D3(BJ)_Å": "Cu 0.000 0.000 0.000; O -0.187 -1.110 -1.514; C 0.559 -0.477 -2.502; C -0.019 -0.773 -3.889; C 0.615 1.063 -2.319; N 1.065 1.490 -0.965; C 0.754 2.903 -0.736; C 2.504 1.252 -0.791; H 1.615 -0.841 -2.507; H 0.575 -0.315 -4.699; H -1.055 -0.402 -3.951; H -0.042 -1.862 -4.044; H 1.264 1.533 -3.085; H -0.409 1.451 -2.450; H -0.329 3.065 -0.829; H 1.272 3.554 -1.467; H 1.070 3.194 0.277; H 2.808 1.547 0.224; H 2.725 0.185 -0.929; H 3.095 1.835 -1.524", "notes_on_the_results": {"doubts": ["The double hybrid lies 0.68 eV outside the other functionals' range for the vertical ionisation energy. Either side may be wrong, as where one determinant describes a species badly."]}, "run_times": ["ωB97X-D3(BJ) relaxations of a neutral species, with its vibrations, and its single points in four functionals and with spin–orbit coupling, and its ions at that structure, its Hartree–Fock orbitals and its dipole in small fields, in PySCF (20 atoms): 1,420 s on 8 vCPUs (AMD EPYC).", "ωB97X-D3(BJ) single points of a neutral and its cation, with the neutral's Hartree–Fock orbitals and G0W0 levels, in PySCF (20 atoms): 136 s on 8 vCPUs (AMD EPYC)."]}